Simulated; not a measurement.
{"formula": "Cs2Ag2TiS4", "space_group": "P4_2/mcm", "property": "an insulator's quasiparticle gap, as photoemission measures it", "method": {"name": "G₀W₀, starting from the crystal as relaxed in r²SCAN+rVV10", "program": "dft", "settings": {"start": "PBE"}, "as_run": ["G₀W₀ from PBE, by the DFT code, on the structure that r²SCAN+rVV10 relaxed in the DFT code, with the screening's full dependence on frequency and without spin–orbit coupling or phonons."], "by_quantity": ["band gap, least direct gap: G₀W₀ from PBE"], "in_general": "One step of many-body perturbation theory corrects a starting functional's band edges for screened exchange and correlation. Excitons, phonons and spin–orbit coupling, which usually lower absorption edges, are left out. Started from r²SCAN it averaged 0.1 eV above 24 simple solids' measured gaps, and started from HSE06 0.3, scattering by 0.2. Those tests extrapolated the basis, where this calculation takes the DFT code's correction for it, and their errors needn't hold where compact d or f levels form a band edge. The DFT code calculates the quasiparticle levels. Our own scripts extrapolate them in k-points, apply the DFT code's correction for the incomplete basis, interpolate the corrections onto the crystal's denser bands, and for heavy atoms may estimate spin–orbit coupling from its effect in r²SCAN.", "caveats": ["One step of GW depends on its start. From PBE it usually leaves gaps too narrow, most with shallow filled d levels, or where it more than doubles PBE's gap."]}, "notes": ["G₀W₀ from PBE, by the DFT code, on the structure that r²SCAN+rVV10 relaxed in the DFT code, with the screening's full dependence on frequency and without spin–orbit coupling or phonons."], "caution": "Some of these results are doubtful; see the notes after them.", "values": {"band_gap_by_G₀W₀_from_PBE_in_eV": 3.0, "least_direct_gap_by_G₀W₀_from_PBE_in_eV": 3.38, "excess_of_the_least_direct_gap_over_the_band_gap_by_G₀W₀_from_PBE_in_eV": 0.38}, "structure": {"cell": {"a": 6.005, "c": 13.597}, "sites": [["Cs", "4i", 0.2714, 0.2714, 0], ["Ag", "4e", 0, 0.5, 0.25], ["Ti", "2b", 0, 0, 0.25], ["S", "8o", 0.2158, 0.2158, 0.3513]], "relaxed_in": "r²SCAN+rVV10", "starting_structure": "a measured one from the Crystallography Open Database"}, "notes_on_the_results": {"notes": ["Band gap by G₀W₀: 3.00 eV, indirect, from M to Γ. The least direct gap is 3.38 eV, at M.", "In PBE, G₀W₀'s two edge states lie 1.57 eV apart. With bare exact exchange in place of PBE's exchange and correlation they would lie 9.8 eV apart, so screening takes back 6.8 eV. The quasiparticles' weights Z are 0.76 at the top and 0.75 at the bottom.", "Convergence: 18 k-points, with the screening and the empty bands cut off at 100 eV, give an unconverged 2.89 eV between the final edge states. Extrapolating the mesh, from 9 and 18 points, changes that by 0.00 eV. The DFT code's own correction for the incomplete basis, taken from two further runs on that finer mesh, one without it and one with it and with the program's own choice of bands and screening cutoff, changes those states' separation by +0.11 eV. An edge lies between the mesh's points, where the correction is interpolated. The numerical error is about ±0.27 eV, mostly from the basis. That error's share from the basis isn't measured for this crystal, but is taken as 40% of the correction, and at least 0.25 eV.", "The compact d levels of Ag and Ti converge very slowly with the basis in GW, so where they form a band edge, the gap rests on the DFT code's correction for that basis, and may be off by a few tenths of an eV. But its accuracy isn't established for Ti, where the error may be larger. Spin–orbit coupling changes r²SCAN's gap by under 0.02 eV."], "on_the_method": {"caveats": ["The compact d levels of Ag and Ti converge very slowly with the basis in GW, so where they form a band edge, the gap rests on the DFT code's correction for that basis, and may be off by a few tenths of an eV. But its accuracy isn't established for Ti, where the error may be larger.", "An edge lies between the mesh's points, where the correction is interpolated. The numerical error is about ±0.27 eV, mostly from the basis. That error's share from the basis isn't measured for this crystal, but is taken as 40% of the correction, and at least 0.25 eV."], "uncertainty_of_the_calculation": {"band gap": "0.27 eV"}}}, "run_times": {"this_calculation": ["G₀W₀@PBE quasiparticle energies with their ground state (18 atoms, 9 k-points, 1,205 bands, 100 eV screening cutoff): 4.1 min on 4 vCPUs (AMD EPYC).", "G₀W₀@PBE quasiparticle energies with their ground state (18 atoms, 18 k-points, 1,205 bands, 100 eV screening cutoff): 8.4 min on 16 vCPUs (AMD EPYC).", "G₀W₀@PBE quasiparticle energies without the basis correction, with their ground state (18 atoms, 18 k-points, 1,205 bands, 100 eV screening cutoff): 81 s on 16 vCPUs (Intel Xeon).", "G₀W₀@PBE quasiparticle energies with the basis correction, with their ground state (18 atoms, 18 k-points, 693 bands, 100 eV screening cutoff): 73 s on 16 vCPUs (Intel Xeon).", "r²SCAN+rVV10 single point with band energies (18 atoms, 18 k-points, bands at 4 k-points): 7 s on 4 vCPUs (AMD EPYC).", "r²SCAN single point, 2 runs (18 atoms): 7 s (18 k-points) and 11 s (72 k-points) on 4 vCPUs (AMD EPYC).", "r²SCAN single point with band energies (18 atoms, 18 k-points, bands at 30 k-points): 36 s on 16 vCPUs (Intel Xeon).", "r²SCAN single point with band energies (18 atoms, 18 k-points, bands at 11 k-points): 7 s on 4 vCPUs (AMD EPYC).", "r²SCAN+SOC single point with band energies (18 atoms, 18 k-points, with a search for the band edges over many further k-points): 84 s on 16 vCPUs (Intel Xeon).", "Together these used 3.8 vCPU-hours."]}}